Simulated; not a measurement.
{"formula": "Au4Sb", "space_group": "I4/m", "property": "electric field gradients and quadrupole couplings", "method": {"name": "r²SCAN", "program": "dft", "known_error": "These runs use's own PAW data, which differ from the ground state's."}, "notes": ["The gradients are for atoms at rest. Vzz is the tensor's principal value of largest size. A coupling is the size of eQVzz/h, for the isotope's tabulated quadrupole moment Q (Stone, IAEA, INDC(NDS)-0833, 2021).", "Spin–orbit coupling is left out, which can move the gradients at and beside Au and Sb. In our tests it moved some heavy elements' by next to nothing, and Bi's in Bi₂Se₃ by over half."], "caution": "Some of these results are doubtful; see the notes after them.", "values": {"sites": {"Au": {"Vzz_1e21_V_per_m2": 4.62, "asymmetry": 0.5, "Vzz_axis": "at right angles to c", "isotope": "197Au", "quadrupole_coupling_size_MHz": 61.1, "highest_NQR_line_MHz": 31.8}, "Sb": {"Vzz_1e21_V_per_m2": -0.3, "asymmetry": 0.0, "isotope": "121Sb", "quadrupole_coupling_size_MHz": 3.87, "highest_NQR_line_MHz": 1.16}}}, "structure": {"cell": {"a": 6.841, "c": 4.067}, "sites": [["Au", "8h", 0.1922, 0.3945, 0], ["Sb", "2a", 0, 0, 0]], "relaxed_in": "r²SCAN", "starting_structure": "a calculated one from the Alexandria database"}, "ground_state": {"method": "r²SCAN", "program": "dft", "energy_above_hull_meV_per_atom": 107, "magnetic_order": "none"}, "notes_on_the_results": {"notes": ["By Löwdin's projections in the DFT code, Au's d orbitals hold 9.75 electrons, and dxy + dx²−y² − (dxz + dyz)/2 − dz² is +0.02, with z along the axis of Vzz. These counts move charge from anions to cations, so they compare only between sites with like neighbours, and to about 0.03 electron. A positive imbalance makes Vzz more positive, but uneven p orbitals, which aren't counted, often outweigh it.", "The gradient at Au is less sure than the known error says. Those of linear gold(I) were 11 to 38% too small, and those of square-planar gold(III) up to 1.9 mm/s off, most of all where the measured one is near zero.", "At Sb, a coarser mesh of k-points may change the gradient by up to a quarter, or by 0.04 × 10²¹ V/m² where it is small."]}, "run_times": {"this_property": ["r²SCAN single point with electric field gradients (5 atoms, 4,320 k-points): 88 s on 4 vCPUs (Intel Xeon).", "r²SCAN single point with electric field gradients on a coarser k-mesh as a check (5 atoms, 2,048 k-points): 36 s on 4 vCPUs (Intel Xeon).", "r²SCAN single point (5 atoms, 1,215 k-points): 21 s on 4 vCPUs (AMD EPYC).", "Together these used 9.7 vCPU-minutes."]}}